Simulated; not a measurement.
{"defect": "a dangling bond on Si, backed by three N", "passivant": "F", "place": "1.0 Å into the amorphous Si₃N₄ from interface 2, the N face, (000-1), of Al₀.₂₅Ga₀.₇₅N under Si₃N₄", "stack": "Si₃N₄ on the polar faces of Al₀.₂₅Ga₀.₇₅N", "series": ["one dangling bond's passivants (at H168, a dangling bond on Si, backed by three N) in a stack of Si₃N₄ on the polar faces of Al₀.₂₅Ga₀.₇₅N, by the passivant", "F on the dangling bonds in a stack of Si₃N₄ on the polar faces of Al₀.₂₅Ga₀.₇₅N", "F, at the dangling bond that H168 leaves in a stack of Si₃N₄ on the polar faces of Al₀.₂₅Ga₀.₇₅N, and in stacks of the same bonding, by the channel's share of Al"], "model": "The clean cell has 292 atoms and is 11.5 × 11.5 Å in the plane. It repeats 12 Å of Al₀.₂₅Ga₀.₇₅N and 11 Å of amorphous Si₃N₄, with no vacuum. In the plane the Al₀.₂₅Ga₀.₇₅N has r²SCAN's lattice constant of GaN (a = 3.184 Å). About a quarter of each plane's cations are Al, at random, but its band edges are an ordered alloy's. The film is one small network of about 3.0 g/cm³, which stands in for the glass. 10% of its atoms are H, which its band edges and permittivity leave out. Interface 1 has ten Ga–N and three Al–N bonds to the film. Interface 2 has seven N–Si bonds to the film, with three threefold N atoms left unbonded to it. Both faces' bonding was chosen by counting electrons, to fill every bond and to offset the crystal's polarisation. In r²SCAN the highest filled level, which lies mostly on N in the film, is 0.5 eV over the channel's valence edge. The cell has one twofold N atom, five fourfold N atoms and one fivefold Si atom. The cell has the bonds of a model of Si₃N₄ on the polar faces of GaN. That is one of 48 networks that were annealed by switching bonds under a model of springs, with 21 H atoms on chosen sorts of site. The learned potential PET-MAD relaxed the lowest, and r²SCAN chose among eight for a low energy, a clean gap, a small field in the channel and a usual density. The cell was aged until 47 anneals and pushes with PET-MAD proposed nothing that r²SCAN put 0.01 eV lower. r²SCAN then relaxed its atoms and its period. A real interface has many local structures, and this is only one.", "method": "Plane-wave PAW DFT in our DFT code, with waves that fade out about a cutoff of 510 eV and end at 561, the one k-point (¼, ¼, ¼) and 0.01 eV of Gaussian smearing. The meta-GGA r²SCAN and the screened hybrid HSE06 each relaxed all the atoms, at a fixed lattice. The learned potential PET-MAD, which knows no charge, relaxed 12 starts of the bare defect and 40 with the passivant, and proposed their forms. Rough neutral single points, and then the relaxed states' orbitals, suggested which charges could be stable with the Fermi level between about 0.0 and 5.0 eV on HSE06's scale below. No charge past ±4 was tried, nor past ±2 in a cell that differs from the clean one only by an O atom or an added H. r²SCAN relaxed the likeliest forms, and any that were built by rule, with the charge +1, 0 or −1 when bare and +2, +1 or 0 with the passivant. In each charge that the passivated one held, it also relaxed any new form among the lowest two that another learned potential found from those forms and 32 or more distortions. For the passivated defect that search had two rounds, whose starts and forms are counted together, repeats included. The second had more and other distortions, and handed up to twice as many forms to r²SCAN. HSE06 relaxed the lowest of them, and further starts. Each charge's lowest state was then solved again with a free spin and a search for lower electronic states. A charge counts only if it stays at the defect, and its periodic images are removed by this study's own solution of Komsa and Pasquarello's model for layered dielectrics. The single points are only of the charges that HSE06 holds. So small a cell can't show a shallow level. A layer's band edges are calculated apart, in the same functional on a k-mesh, and lined up by the potential at its inner atoms. They are the bulk material's, and lack a thin layer's confinement, though a monolayer's are those of the lone sheet. A crystal's have r²SCAN's shift from spin–orbit coupling, which nothing else has, and a glass's lie in the tails of its bands. No energy has vibrations or temperature.", "known_errors": "Against 10 measured activation energies of H₂'s reaction with dangling bonds and of the H's loss, with zero-point terms, HSE06 was 0.35 eV off on average (16% of their size). That missed our marks, but beat predicting no change between like cases. The others' mean misses were: HISS 0.36 eV (17%), r²SCAN 0.39 eV (18%). At the Si and Ge of a channel, its barriers counted from H₂ in the gas were on average 0.33 eV too low (21%), and its energies to free an H atom 0.48 eV too high (18%). Some of the measured barriers count from H₂ dissolved in the oxide, which could move that first error by 0.1 eV (6%) either way. Those are all in Si, SiGe, SiC or SiO₂, and no other material's, passivant's or step's energy was checked. r²SCAN's anharmonic X–H stretches were on average 2.6% from 12 measured ones, some of them on free surfaces. That failed our check, as it did no better between like cases than predicting no change. Against 10 measured levels of dangling bonds at Si and SiC under SiO₂, HSE06 was 0.58 eV off on average (28% of the gap). That failed our check, as it did no better between like cases than predicting no change. On Si its +1/0 levels were on average 0.31 eV too low (28%), and its 0/−1 levels 0.13 eV too high (12%). On SiC those of a C adatom over a second-layer C, which may not be the measured centre, were 2.01 eV too high (62%). On the hollow site, which was tried afterwards, its +1/0 level was 0.43 eV too low (13%), and its 0/−1 level 0.92 eV too high (28%). Against 46 measured levels of main-group defects in bulk crystals, placed in the middle of such stacks' channels, HSE06 gave a value for 43, and was 0.13 eV off on average (7% of the gap). That missed our marks, but beat predicting no change between like cases. Against 24 measured levels of transition metals placed likewise, HSE06 was 0.18 eV off on average (13% of the gap). That passed our check. Against 9 measured levels in insulators, which are less surely assigned, HSE06 gave a value for 7, and was 0.54 eV off on average (8% of the insulator's calculated gap), mostly too low. That missed our marks, but beat predicting no change between like cases. Against 36 measured valence offsets at insulators, HSE06 was 0.73 eV off on average (36% of their size), mostly too low. That missed our marks, but beat predicting no change between like cases. HSE06's isotropic hyperfine couplings were a median of 22% from 9 measured ones. That missed our marks, but beat predicting no change between like cases. This stack's HSE06 barrier for holes from Al₀.₂₅Ga₀.₇₅N into amorphous Si₃N₄, at its (0001) face, is 0.83 eV (19% of the latter layer's calculated gap) under one laboratory's measurement. This stack's HSE06 barrier for electrons from Al₀.₂₅Ga₀.₇₅N into amorphous Si₃N₄, at its (0001) face, is 0.70 eV (94%) over one laboratory's measurement. At the nitride's K centre (a dangling bond on Si with three N behind it), HSE06 had the neutral's spin on that Si, as measured, at 6 of 6 sites, and the measured negative U at 2 of 6 sites (with no value at 1). The mean of its two levels was 1.22 eV too low (27% of the gap). This is no independent check. A 4×4 k-mesh moved r²SCAN's formation energies of seven defects by up to 0.03 eV (about 1%) in a stack on Si that is 12 Å wide, and a Si vacancy's by 0.18 eV (about 5%) in one of 11 Å. The search for forms had one round unless the method says two, and it can miss a lower one, above all in a glass. After one round, a harder search put some charge over 0.1 eV lower in r²SCAN in 18 of 70 random defects, by 0.55 eV on average (19% of those formation energies) and up to 1.3. After two, a third round did so in 8 of 50 others, by 0.47 eV on average (23% of those formation energies) and up to 1.0. A state with fewer than two unpaired electrons had our DFT code's light search for lower electronic states, and its standard one lowered none of 180 such states. In 139 defects, VASP's r²SCAN levels on the same structures differed by 0.02 eV on average (0.8% of the first layer's HSE06 gap). In 73 cases drawn at random, a wider search from another seed found a passivated form over 0.1 eV lower in r²SCAN for 21, by up to 3.44 eV (74% of its binding energy). In 69 cases, VASP's r²SCAN binding energy on the same structures differed by 0.03 eV on average (0.5%).", "notes": ["The stack was built round an H atom at this site, so a larger passivant may have less room than one that was there as the insulator grew.", "In each charge the search preferred forms in which the passivant stays as a cap on that atom. One with other bonds can be lower.", "The lone interstitial: In HSE06's charge −1 it brings the new bonds Si190–N245, Si206–N269 and Si206–F293. Charge +1 is lower in part of the gap, with holes in a new bond between two of the stack's anions beside the F.", "In HSE06 the valence band of amorphous Si₃N₄ reaches into the gap of Al₀.₂₅Ga₀.₇₅N, to 0.53 eV, so a level or a Fermi level under that lies in that band.", "With the passivant: In HSE06's charge +2 the stack's own anions have bonded to each other (N259–N273), which takes two holes. A level that makes such a bond may be the stack's own, and the search reaches it beside only some defects.", "With the passivant: A level within about 1 eV of an edge of amorphous Si₃N₄ may be that of a carrier which the glass traps by itself, beside the defect."], "conventions": "Edges, levels and orbitals count from each functional's own valence edge of Al₀.₂₅Ga₀.₇₅N, where that layer comes nearest to the bare defect, though a lone interstitial inside that layer counts from the edge at its own place. A built-in field makes that edge vary with depth, which moves any energy that changes the charge. A binding energy is what it takes to remove the passivant, and a reaction energy is negative where passivation gives energy off. An energy at an edge or at mid-gap has the Fermi level there in Al₀.₂₅Ga₀.₇₅N, and each defect in its lowest held charge. Atoms keep their numbers in the clean stack, added ones follow those, and z runs across the layers. Each near atom is at its periodic image nearest the defect, so a bond may cross the cell's edge. An IAO charge is an atom's charge in our DFT code's intrinsic atomic orbitals.", "band_edges_eV": {"HSE06": {"Al₀.₂₅Ga₀.₇₅N": {"valence": 0.0, "conduction": 3.72}, "amorphous Si₃N₄": {"valence": 0.53, "conduction": 4.98}}, "HISS": {"Al₀.₂₅Ga₀.₇₅N": {"valence": 0.0, "conduction": 4.6}, "amorphous Si₃N₄": {"valence": 0.49, "conduction": 5.76}}, "TASK": {"Al₀.₂₅Ga₀.₇₅N": {"valence": 0.0, "conduction": 3.68}, "amorphous Si₃N₄": {"valence": 0.62, "conduction": 5.13}}, "r²SCAN": {"Al₀.₂₅Ga₀.₇₅N": {"valence": 0.0, "conduction": 2.9}, "amorphous Si₃N₄": {"valence": 0.61, "conduction": 4.17}}, "G₀W₀ from HSE06, in the bulk crystal, on HSE06's scale, with no like correction to the defect's levels": {"known_error": "G₀W₀'s edges aren't shown to be better than the hybrids'. It has no vertex terms or vibrations, its gap of Si is 1.41 eV, or 26% over the 1.12 measured at room temperature, and a start from r²SCAN made seven crystals' gaps 6 to 15% narrower.", "Al₀.₂₅Ga₀.₇₅N": {"valence": -0.83, "conduction": 3.66}}}, "binding_energy_eV": {"against a free F atom": {"with both in charge 0": {"HSE06": 6.58, "HISS": 6.77, "r²SCAN": 6.76}, "at the valence edge": {"HSE06": 4.46, "HISS": 4.88}, "at mid-gap": {"HSE06": 5.21, "HISS": 5.49, "r²SCAN": 5.67}, "at the conduction edge": {"HSE06": 6.31, "HISS": 6.19, "r²SCAN": 6.76}}, "against interstitial F, as found at one place 4.7 Å into the amorphous Si₃N₄": {"at the valence edge, with that as the fluoride ion": {"HSE06": 3.65}, "at mid-gap, with that as the fluoride ion": {"HSE06": 2.54, "r²SCAN": 2.41}, "at the conduction edge, with that as the fluoride ion": {"HSE06": 1.77, "r²SCAN": 2.05}, "at the valence edge, with that in its lowest charge, which in HSE06 is +1": {"HSE06": -1.75}, "at mid-gap, with that in its lowest charge, which in HSE06 is +1": {"HSE06": 0.86, "r²SCAN": 1.5}}}, "reaction_energy_at_mid-gap_eV": {"exchanging atoms with F₂ molecules": {"HSE06": -4.44, "HISS": -4.85, "r²SCAN": -4.81}, "from HF, giving off 1/2 H₂": {"HSE06": -1.53, "HISS": -1.81, "r²SCAN": -1.99}}, "effect on the gap of Al₀.₂₅Ga₀.₇₅N": {"bare, it has a deep level in the gap; with the passivant, it has a deep level in the gap, apart from carriers that the stack's own atoms trap beside it": ["HSE06", "HISS"], "bare, it has a deep level in the gap; with the passivant, it is neutral across the gap, apart from carriers that the stack's own atoms trap beside it": ["TASK", "r²SCAN"]}, "lowest_held_charges_as_the_Fermi_level_rises_through_that_gap": {"bare": {"HSE06": ["+1", "0", "−1"], "HISS": ["+1", "0", "−1"], "TASK": ["+1", "0", "−1"], "r²SCAN": ["+1", "0"]}, "passivated": {"HSE06": ["+2", "+1 (with carriers in a trap beside the site)", "0"], "HISS": ["+2", "+1 (with carriers in a trap beside the site)", "0"], "TASK": ["+1 (with carriers in a trap beside the site)", "0"], "r²SCAN": ["+1 (with carriers in a trap beside the site)", "0"]}}, "charge_transition_levels_eV": {"bare": {"+1/0": {"HSE06": 3.23, "HISS": 3.58, "TASK": 2.84, "r²SCAN": 2.54}, "0/−1": {"HSE06": 3.44, "HISS": 4.03, "TASK": 3.32, "r²SCAN": 2.93}}}, "agreement_of_the_functionals": {"spread_of_the_binding_energy_at_mid-gap": "0.46 eV, or 9% of HSE06's binding energy", "all_give_the_reaction_with_the_elements_one_sign": true}, "bare_at_mid-gap_in_HSE06": [{"charge": "+1", "net_spin_moment_mu_B": 0, "atoms": [{"atom": "Si167", "bonds_angstrom": {"N259": 1.722, "N248": 1.753, "N8": 1.784, "N7": 1.938}, "bond_angles_degrees": [94.6, 105.6, 111.0, 113.3, 114.6, 116.6], "iao_charge": 1.46, "iao_charge_in_the_clean_stack": 1.28}], "new_bonds_angstrom": {"N7–Si167": 1.94}, "largest_move_of_a_host_atom_angstrom": {"within 5 Å": 1.27, "beyond": 0.14}, "included_correction_for_periodic_images_eV": 0.1}], "passivated_in_HSE06": [{"charge": "+2", "net_spin_moment_mu_B": 0, "atoms": [{"atom": "F293", "bonds_angstrom": {"Si167": 1.603}, "iao_charge": -0.52}, {"atom": "Si167", "bonds_angstrom": {"F293": 1.603, "N259": 1.696, "N8": 1.763, "N248": 1.78}, "bond_angles_degrees": [97.9, 106.3, 107.9, 109.0, 114.1, 120.0], "iao_charge": 1.61, "iao_charge_in_the_clean_stack": 1.28}, {"atom": "Si188", "bonds_angstrom": {"N274": 1.697, "N249": 1.7, "N4": 1.768, "N1": 1.857}, "bond_angles_degrees": [97.4, 102.2, 102.3, 111.0, 120.1, 124.6], "iao_charge": 1.48, "iao_charge_in_the_clean_stack": 1.49}, {"atom": "N259", "bonds_angstrom": {"N273": 1.617, "Si167": 1.696, "Si195": 1.712}, "bond_angles_degrees": [61.2, 108.5, 116.5], "iao_charge": -0.77, "iao_charge_in_the_clean_stack": -1.09}, {"atom": "Si189", "bonds_angstrom": {"N235": 1.672, "N257": 1.683, "N248": 1.775, "N179": 2.182}, "bond_angles_degrees": [74.5, 103.5, 104.9, 113.2, 123.3, 138.2], "iao_charge": 1.48, "iao_charge_in_the_clean_stack": 1.46}, {"atom": "N273", "bonds_angstrom": {"N259": 1.617, "Si195": 1.695, "Si227": 1.767}, "bond_angles_degrees": [62.2, 115.3, 138.4], "iao_charge": -0.76, "iao_charge_in_the_clean_stack": -1.07}], "new_bonds_angstrom": {"N1–Si188": 1.86, "Si167–F293": 1.6, "N179–Si189": 2.18, "N259–N273": 1.62}, "broken_bonds_angstrom": {"Si188–N259": 4.15, "Si189–N273": 3.27}, "largest_move_of_a_host_atom_angstrom": {"within 5 Å": 1.34, "beyond": 0.42}, "included_correction_for_periodic_images_eV": 0.38}, {"charge": "+1", "net_spin_moment_mu_B": 1, "atoms": [{"atom": "F293", "bonds_angstrom": {"Si167": 1.6}, "iao_charge": -0.53}, {"atom": "Si167", "bonds_angstrom": {"F293": 1.6, "N259": 1.706, "N8": 1.736, "N248": 1.834}, "bond_angles_degrees": [100.0, 102.4, 109.3, 110.0, 112.6, 121.3], "iao_charge": 1.61, "iao_charge_in_the_clean_stack": 1.28}, {"atom": "N273", "bonds_angstrom": {"Si195": 1.715, "Si227": 1.742}, "bond_angles_degrees": [139.7], "iao_charge": -0.84, "iao_charge_in_the_clean_stack": -1.07}, {"atom": "Si189", "bonds_angstrom": {"N235": 1.653, "N257": 1.686, "N248": 1.766}, "bond_angles_degrees": [104.4, 116.4, 123.6], "iao_charge": 1.48, "iao_charge_in_the_clean_stack": 1.46}], "new_bonds_angstrom": {"Si167–F293": 1.6}, "broken_bonds_angstrom": {"Si189–N273": 3.24}, "largest_move_of_a_host_atom_angstrom": {"within 5 Å": 1.01, "beyond": 0.3}, "hirshfeld_spins": {"N273": 0.61, "N283": 0.18}, "hyperfine_couplings_MHz": [{"atom": "N273", "isotope": "N-14", "isotropic": 29.3, "principal_values": [-5.0, -4.1, 97.2]}, {"atom": "F293", "isotope": "F-19", "isotropic": 21.0, "principal_values": [1.8, 2.2, 58.9]}, {"atom": "N283", "isotope": "N-14", "isotropic": 35.2, "principal_values": [23.9, 24.1, 57.5]}, {"atom": "Si227", "isotope": "Si-29", "isotropic": 29.0, "principal_values": [27.1, 29.8, 30.2]}], "localised_orbitals": [{"eV": 2.33, "spin": "down", "filling": 0.0, "share_on_the_near_atoms": 0.68, "largest_shares": {"N273": 0.54, "N283": 0.17}}], "included_correction_for_periodic_images_eV": 0.09}, {"charge": "0", "net_spin_moment_mu_B": 0, "atoms": [{"atom": "F293", "bonds_angstrom": {"Si167": 1.605}, "iao_charge": -0.53}, {"atom": "Si167", "bonds_angstrom": {"F293": 1.605, "N259": 1.733, "N8": 1.739, "N248": 1.782}, "bond_angles_degrees": [99.9, 105.9, 110.1, 111.4, 112.0, 116.5], "iao_charge": 1.61, "iao_charge_in_the_clean_stack": 1.28}], "new_bonds_angstrom": {"Si167–F293": 1.61}, "largest_move_of_a_host_atom_angstrom": {"within 5 Å": 0.07, "beyond": 0.01}, "included_correction_for_periodic_images_eV": 0.0, "near_atoms_angstrom": {"F293": [-0.17, 0.76, -0.19], "Si167": [0.17, -0.76, 0.19], "N8": [0.18, -0.65, 1.92], "N259": [-1.1, -1.81, -0.37], "N248": [1.73, -1.12, -0.6], "N273": [-0.19, -0.55, -2.62], "H163": [-0.64, 2.41, 1.07], "Al23": [-1.15, 0.61, 2.61], "Si195": [-0.72, -2.08, -2.03], "Si189": [1.48, -1.39, -2.35], "H174": [2.33, 1.87, 1.06], "Ga26": [1.93, -0.09, 2.6], "N11": [-0.67, 2.39, 2.09], "Si227": [-1.34, 0.84, -2.96], "N252": [1.88, 1.42, -2.54], "Si219": [3.34, -1.04, 0.06], "Ga20": [-0.23, -2.48, 2.56], "N271": [-0.72, 2.49, -2.54], "Si188": [-2.19, -3.04, 0.26]}}], "higher_forms_with_the_passivant": {"charge 0": {"r²SCAN": [{"eV_higher": 0.53, "net_spin_moment_mu_B": 0, "new_bonds_angstrom": {"Si167–F293": 1.62, "Si190–N244": 2.05, "Si195–N288": 1.85}, "broken_bonds_angstrom": {"Si190–N288": 3.73, "Si195–N235": 3.51}}, {"eV_higher": 1.04, "net_spin_moment_mu_B": 0, "new_bonds_angstrom": {"H163–N263": 1.04, "Si167–F293": 1.6}, "broken_bonds_angstrom": {"N11–H163": 2.3}}]}}, "run_times": ["r²SCAN relaxation in our DFT code, 42 runs (291 to 293 atoms): 58 to 2,454 s each on 16 vCPUs (AMD EPYC, AMD EPYC 9755, Intel Xeon, Intel Xeon 6975P-C).", "search of the defect's forms with the learned potential PET-MAD, 5 runs (291 to 293 atoms): 278 to 1,302 s each on 16 vCPUs (AMD EPYC, Intel Xeon).", "r²SCAN single point with a search for lower states in our DFT code, 10 runs (291 to 293 atoms): 137 to 439 s each on 16 vCPUs (AMD EPYC, Intel Xeon, Intel Xeon 6975P-C).", "r²SCAN rough single points on the proposed forms in our DFT code, 11 runs (291 to 293 atoms): 119 to 491 s each on 16 vCPUs (AMD EPYC, AMD EPYC 9755, Intel Xeon).", "HSE06 relaxation in our DFT code, 5 runs (292 to 293 atoms): 342 to 1,275 s each on 16 vCPUs (AMD EPYC, AMD EPYC 9755, Intel Xeon 6975P-C, Intel Xeon Platinum 8259CL).", "HSE06 single point with a search for lower states in our DFT code, 4 runs (291 to 292 atoms): 37 to 44 s each on one H200.", "HSE06 relaxation in our DFT code, 3 runs (291 atoms): 22 to 30 s each on one H200.", "HISS single point with a search for lower states in our DFT code, 4 runs (291 to 292 atoms): 51 to 62 s each on one H200.", "TASK single point with a search for lower states in our DFT code, 7 runs (291 to 292 atoms): 134 to 349 s each on 16 vCPUs (AMD EPYC, Intel Xeon).", "relaxations with a learned potential, and not DFT, 10 runs (292 to 293 atoms): 7 to 32 s each on one shared H100.", "HSE06 relaxation in our DFT code, 2 runs (292 to 293 atoms): 720 to 774 s each on 32 vCPUs (AMD EPYC).", "HSE06 single point with a search for lower states in our DFT code, 6 runs (292 to 293 atoms): 701 to 1,239 s each on 32 vCPUs (AMD EPYC, AMD EPYC 9755, Intel Xeon).", "HISS single point with a search for lower states in our DFT code, 3 runs (292 atoms): 566 to 832 s each on 32 vCPUs (AMD EPYC)."]}